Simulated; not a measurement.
{"material": "amorphous In₆₈Mg₁₈Al₁₄ oxide", "family": "amorphous oxide semiconductors", "design": {"base": "In", "second": "Al", "second_percent": 14, "third": "Mg", "third_percent": 18, "fourth": null, "fourth_percent": 0}, "nominal_atomic_percent": {"Al": 5.81, "In": 28.22, "Mg": 7.47, "O": 58.51}, "method": "One cell of this glass, which learned potentials quenched from the melt and DFT then relaxed. One cell's values scatter about the glass's. Springs kept the hot anions from pairing. So fast a quench leaves more disorder than a real glass has, and the composition may really crystallise or unmix. VASP then calculated the cells in r²SCAN+rVV10 at one k-point, without spin. A cell counts as relaxed if no force is over 0.15 eV/Å. A learned potential proposes how the ions follow a strain or a field, and directions in which it slides are pinned. That can leave one cell's modulus a fifth too high. The moduli are Voigt's averages, an upper bound. Neighbours are counted within 1.32 times the cation's usual distance to its three nearest anions, and their means are over the cations. The mean bond length averages each kind of bond's median. The formation energy is from the elements' crystals and molecules, whose runs had their own cutoff and k-meshes, with no correction. The electrons' responses are plain r²SCAN's. The spectrum is of independent electrons on a finer mesh, with the empty bands raised by HSE06's shift. Tauc's line is fitted where α is 30,000 to 200,000 per cm, and no gap is given where it ends well below the cells' lowest transitions. The index is at 633 nm, from ε∞ in a finite field, with that spectrum's dispersion.", "check_against_measurements": {"summary": "Against measurements on dense films and bulk glasses of oxides and oxynitrides, this method's mean error, and its root-mean-square error in a change, were: density 1% low and 5% (45 cases); Young's modulus 18% low and 21% (29 cases); index 1% high and 3% (34 cases); dielectric constant κ 3% low and 37% (76 cases); Tauc gap 13% low and 23% (31 cases, and 1 with no value). Over amorphous materials of all sorts, they were 1% high and 2% for 50 bond lengths, and 1% high and 13% for 53 coordination numbers. No formation energy or thermal conductivity was compared.", "properties": {"density": {"bar": "met", "least_change_taken_as_resolved": "12%"}, "Young's modulus": {"bar": "missed, with an error in a change of 21% (23% among films), against a bar of 11% and 64% for predicting no change", "least_change_taken_as_resolved": "26%"}, "refractive index": {"bar": "missed, with an error in a change of 4.1% among films, against a bar of 3.5% and 19% for predicting no change", "least_change_taken_as_resolved": "7%"}, "dielectric constant κ": {"bar": "missed, with an error in a change of 37% (45% among films), against a bar of 15% and 90% for predicting no change", "least_change_taken_as_resolved": "57%"}, "mean bond length": {"bar": "missed, with an error in a change of 2.7% among films, against a bar of 2% and 22% for predicting no change", "least_change_taken_as_resolved": "4%"}, "mean coordination number": {"bar": "missed, with an error in a change of 13% (15% among films), against a bar of 10% and 69% for predicting no change", "least_change_taken_as_resolved": "17%"}}}, "atoms_in_the_cell": {"Al": 6, "In": 28, "Mg": 7, "O": 58}, "density_g_per_cm3": 5.832, "youngs_modulus_gpa": 128.192, "mean_coordination": 5.244, "mean_bond_length_angstrom": 2.095, "formation_energy_ev_per_atom": -2.149, "static_dielectric_constant": 12.351, "refractive_index": 1.989, "bulk_modulus_gpa": 108.511, "shear_modulus_gpa": 49.187, "electronic_dielectric_constant": 3.775, "hse06_gap_between_levels_at_gamma_ev": 2.662, "failures": [], "structure_from_the_learned_potential": {"cubic_cell_side_angstrom": 10.855, "positions_angstrom": {"Al": [[2.099, 6.487, 4.672], [5.104, 1.188, 1.668], [10.292, 7.678, 3.426], [7.71, 1.359, 4.525], [5.605, 3.995, 0.551], [0.112, 8.213, 6.372]], "In": [[8.695, 3.237, 6.879], [10.746, 5.094, 1.515], [7.804, 7.421, 10.624], [6.374, 10.475, 10.265], [0.127, 7.358, 9.782], [0.887, 1.916, 0.804], [10.619, 2.708, 4.001], [6.707, 0.891, 7.288], [5.247, 6.961, 2.454], [7.905, 9.645, 2.18], [0.851, 2.619, 8.381], [5.369, 8.664, 7.8], [0.25, 5.022, 6.719], [5.161, 10.312, 4.667], [10.532, 0.498, 6.304], [9.667, 10.38, 9.632], [5.0, 6.327, 5.44], [3.768, 1.626, 9.325], [2.826, 4.72, 9.95], [2.692, 10.449, 7.403], [8.417, 6.845, 7.573], [7.546, 8.517, 5.099], [3.084, 4.03, 2.813], [2.717, 9.842, 0.173], [8.111, 5.158, 4.197], [8.48, 2.116, 1.219], [5.774, 4.643, 8.276], [2.514, 0.912, 3.8]], "Mg": [[5.544, 3.279, 4.898], [8.827, 4.417, 10.042], [2.656, 6.811, 7.911], [0.046, 10.059, 1.549], [2.29, 6.824, 1.435], [4.458, 7.232, 10.324], [2.953, 3.606, 6.242]], "O": [[3.213, 6.236, 3.262], [3.653, 8.182, 1.016], [8.875, 1.7, 3.214], [5.044, 0.206, 8.376], [4.505, 0.432, 0.179], [1.998, 4.524, 7.9], [2.022, 2.748, 10.149], [10.679, 2.904, 6.128], [3.25, 10.506, 5.398], [6.492, 7.101, 6.728], [7.331, 3.687, 0.414], [6.959, 2.949, 7.919], [3.41, 8.629, 8.301], [10.478, 0.971, 8.334], [1.436, 2.658, 2.693], [4.834, 4.409, 6.384], [9.229, 8.413, 6.303], [2.059, 4.845, 1.159], [0.495, 6.981, 2.207], [4.729, 3.497, 9.868], [2.263, 0.139, 9.415], [6.946, 7.798, 1.652], [4.364, 0.319, 2.948], [1.766, 0.129, 1.706], [3.142, 6.998, 5.981], [0.468, 9.209, 10.665], [9.854, 9.276, 2.899], [2.657, 1.901, 7.396], [5.527, 8.142, 4.236], [0.549, 0.803, 4.48], [6.37, 9.761, 6.408], [7.475, 5.715, 9.136], [0.79, 9.706, 6.86], [0.557, 6.981, 7.58], [9.017, 5.347, 6.236], [4.281, 6.003, 8.814], [10.124, 3.362, 0.522], [9.602, 6.119, 0.023], [9.164, 8.138, 9.035], [2.053, 6.698, 10.101], [6.016, 1.379, 5.221], [9.872, 4.519, 3.298], [6.001, 8.398, 9.773], [0.621, 7.534, 4.797], [10.016, 4.017, 8.459], [1.604, 4.849, 5.099], [9.999, 0.713, 0.613], [5.006, 5.661, 0.755], [8.554, 1.059, 6.082], [8.653, 7.129, 3.874], [8.25, 9.516, 0.183], [7.606, 3.273, 4.931], [5.976, 5.315, 3.846], [4.815, 2.946, 1.757], [7.804, 0.31, 8.979], [7.334, 10.378, 3.994], [3.592, 2.864, 4.437], [6.818, 0.733, 1.358]]}}, "structure_relaxed_by_dft": {"cubic_cell_side_angstrom": 10.841, "positions_angstrom": {"Al": [[2.1, 6.493, 4.664], [5.092, 1.184, 1.666], [10.278, 7.667, 3.431], [7.694, 1.346, 4.517], [5.593, 3.999, 0.549], [0.119, 8.214, 6.372]], "In": [[8.683, 3.228, 6.867], [10.744, 5.081, 1.51], [7.794, 7.412, 10.606], [6.358, 10.455, 10.249], [0.136, 7.35, 9.773], [0.888, 1.906, 0.8], [10.598, 2.694, 3.992], [6.691, 0.879, 7.282], [5.229, 6.964, 2.437], [7.887, 9.634, 2.176], [0.848, 2.619, 8.381], [5.356, 8.597, 7.783], [0.254, 5.018, 6.708], [5.151, 10.283, 4.665], [10.516, 0.49, 6.299], [9.655, 10.366, 9.619], [4.993, 6.305, 5.415], [3.763, 1.635, 9.316], [2.837, 4.722, 9.941], [2.704, 10.442, 7.405], [8.423, 6.832, 7.564], [7.537, 8.5, 5.093], [3.082, 4.029, 2.81], [2.714, 9.831, 0.162], [8.09, 5.142, 4.179], [8.472, 2.106, 1.203], [5.775, 4.649, 8.258], [2.509, 0.909, 3.794]], "Mg": [[5.53, 3.254, 4.899], [8.824, 4.419, 10.031], [2.648, 6.799, 7.903], [0.056, 10.037, 1.556], [2.288, 6.825, 1.434], [4.434, 7.239, 10.304], [2.948, 3.601, 6.237]], "O": [[3.212, 6.239, 3.26], [3.666, 8.181, 1.036], [8.852, 1.691, 3.202], [5.016, 0.209, 8.363], [4.488, 0.434, 0.178], [2.005, 4.539, 7.896], [2.03, 2.758, 10.145], [10.678, 2.901, 6.12], [3.24, 10.488, 5.394], [6.498, 7.053, 6.706], [7.319, 3.69, 0.422], [6.941, 2.946, 7.901], [3.397, 8.618, 8.318], [10.446, 0.98, 8.325], [1.427, 2.668, 2.684], [4.826, 4.401, 6.369], [9.225, 8.423, 6.295], [2.064, 4.849, 1.155], [0.498, 6.97, 2.216], [4.732, 3.505, 9.85], [2.241, 0.16, 9.406], [6.94, 7.775, 1.65], [4.359, 0.318, 2.951], [1.778, 0.126, 1.712], [3.144, 6.994, 5.98], [0.483, 9.192, 10.659], [9.833, 9.261, 2.9], [2.649, 1.911, 7.385], [5.518, 8.127, 4.232], [0.549, 0.79, 4.474], [6.36, 9.727, 6.418], [7.474, 5.712, 9.129], [0.799, 9.7, 6.878], [0.554, 6.976, 7.574], [9.007, 5.335, 6.218], [4.296, 6.021, 8.782], [10.112, 3.358, 0.502], [9.6, 6.117, 0.026], [9.16, 8.135, 9.018], [2.074, 6.705, 10.096], [6.001, 1.361, 5.223], [9.846, 4.5, 3.277], [5.987, 8.385, 9.76], [0.627, 7.54, 4.797], [10.005, 4.022, 8.446], [1.607, 4.855, 5.086], [9.986, 0.7, 0.614], [4.976, 5.658, 0.741], [8.543, 1.057, 6.073], [8.646, 7.112, 3.882], [8.24, 9.5, 0.183], [7.584, 3.262, 4.919], [5.96, 5.299, 3.804], [4.796, 2.943, 1.748], [7.79, 0.306, 8.967], [7.325, 10.361, 3.995], [3.58, 2.86, 4.435], [6.803, 0.735, 1.353]]}}, "run_times": ["melt and quench on the learned potential PET-MAD-S 1.6 (with VASP's single points, to correct its pressure), 6 runs (99 to 101 atoms): 1,994 to 6,646 s each on 16 vCPUs (AMD EPYC, Intel Xeon).", "r²SCAN+rVV10 relaxation in VASP, 6 runs (99 to 101 atoms): 646 to 3,890 s each on 16 vCPUs (AMD EPYC, Intel Xeon).", "r²SCAN response to a field in VASP, 4 runs (99 to 101 atoms): 942 to 2,333 s each on 16 vCPUs (AMD EPYC, Intel Xeon).", "r²SCAN+rVV10 force constants in VASP, 4 runs (99 to 101 atoms): 694 to 1,559 s each on 16 vCPUs (AMD EPYC, Intel Xeon).", "r²SCAN+rVV10 elastic constants in VASP, 6 runs (99 to 101 atoms): 980 to 1,967 s each on 16 vCPUs (AMD EPYC, Intel Xeon).", "HSE06 levels in VASP, 4 runs (99 to 101 atoms): 222 to 544 s each on 16 vCPUs (AMD EPYC, Intel Xeon).", "r²SCAN optical spectrum in VASP, 4 runs (99 to 101 atoms): 1,115 to 1,982 s each on 16 vCPUs (AMD EPYC, Intel Xeon)."]}